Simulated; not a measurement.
{"formula": "MgHg2S3", "space_group": "Imm2", "property": "point defect", "of": {"defect": "Hg on S's site", "site": ["S", "4d", 0, 0.161, 0.2455]}, "method": {"name": "r²SCAN+rVV10 supercell at one k-point, searched from several starting structures in PBEsol, corrected for its size, and set against HSE06's band edges", "program": "VASP 6.6.1, with our DFT code for the band edges and the permittivity, and pydefect 0.10.1 for the correction"}, "notes": ["Charges from +2 to −4 were calculated, in a supercell of 48 atoms whose images lie 10.1 Å apart. There, at one mean-value k-point, away from Γ, VASP relaxed 24 defect structures with PBEsol, and then, with r²SCAN+rVV10, the best at each charge that the defect held. A relaxation stops, often at its first step in the second functional, once it is predicted to gain under 4 meV more in the first or 8 meV in the second, and that gain is counted. One that runs out of steps may have up to 50 meV left. The size correction (after Kumagai and Oba) uses a static permittivity of 13.0 to 15.6 by axis. Of two sites it is on the one that is lowest at a charge of −4, by 0.58 eV in PBEsol. Its other charges were started only there, and on another site its levels may differ.", "Only the nearest neighbours are listed, so longer bonds may be left out.", "The remaining notes are on the crystal's structure and ground state.", "Without spin–orbit coupling, a narrow gap in r²SCAN+rVV10 of a compound of Sb, Te, Hg or Tl can be too wide as well as too narrow."], "caution": "Some of these results are doubtful; see the notes after them.", "values": {"host_band_gap_eV": 1.54, "stable_charges": [2, 0], "transition_levels": [{"charges": "+2/0", "above_valence_band_eV": 1.39, "below_conduction_band_eV": 0.15}], "formation_energy_with_fermi_level_at_valence_band_top_eV": {"+2": -0.69, "0": 2.09, "-1": 4.18, "-2": 5.95}, "formation_energy_with_fermi_level_in_mid_gap_eV": 0.84, "growth_for_these_energies": {"favours_the_defect": "most", "chemical_potentials_from_elements_at_0_K_eV": {"Hg": 0.0, "S": -0.48}, "in_equilibrium_with": ["the phases into which the crystal would decompose, in its place", "elemental Hg", "solid HgS from the Materials Project"]}, "opposite_growth": {"chemical_potentials_from_elements_at_0_K_eV": {"Hg": -0.47, "S": -0.01}, "in_equilibrium_with": ["the phases into which the crystal would decompose, in its place", "solid HgS from the Materials Project", "solid MgS from the Materials Project", "solid MgS₂ (structure by analogy)"], "adds_to_formation_energy_eV": 0.94}}, "structure": {"cell": {"a": 4.125, "b": 12.313, "c": 5.781}, "sites": [["Mg", "2a", 0, 0, 0], ["Hg", "4d", 0, 0.3348, 0.0057], ["S", "2b", 0, 0.5, 0.2739], ["S", "4d", 0, 0.161, 0.2455]], "relaxed_in": "r²SCAN+rVV10", "starting_structure": "a calculated one from the Alexandria database"}, "ground_state": {"method": "r²SCAN+rVV10", "program": "our DFT code", "energy_above_hull_meV_per_atom": 54, "magnetic_order": "none"}, "notes_on_the_results": {"notes": ["From another starting structure this defect rearranged the whole cell, so a lower form exists, its energies are upper limits, and its levels may be wrong.", "Aligned by the mean electrostatic potential, HSE06's valence-band top lies 0.36 eV below r²SCAN+rVV10's, and its conduction-band bottom 0.25 eV above r²SCAN+rVV10's, whose gap is 0.93 eV with the supercell's settings. These values leave out spin–orbit coupling, which narrows the ground state's gap by 0.02 eV. Unless it is said below, a deep level stays put while those edges move, so its depth changes by that edge's shift.", "The level (+2/0) takes more than one electron at once (negative U), and there the charge +1 lies 0.11 eV higher by a hydrogen-like estimate.", "At a charge of 0, it has 3 Hg at 2.82 to 2.91 Å, 1 Mg at 3.15 Å and 1 S at 3.43 Å, where S had 1 Mg at 2.44 Å and 3 Hg at 2.55 Å, and lies 1.1 Å off the site, and one Hg atom has moved 1.2 Å off its site. At a charge of +2, it has 1 Mg at 3.03 Å and 3 Hg at 3.04 to 3.09 Å, where S had 1 Mg at 2.44 Å and 3 Hg at 2.55 Å.", "At a charge of −2 it or the atoms near it can rearrange, but the best such structure that was found misses being stable by 0.78 eV where it comes nearest: it has 2 S at 2.65 to 2.73 Å, 2 Hg at 2.71 to 2.76 Å and 1 Mg at 3.11 Å, where S had 1 Mg at 2.44 Å and 3 Hg at 2.55 Å (of which 1 Mg is now 4.22 Å away and 1 Hg is now 3.52 Å away), and lies 2.3 Å off the site, and 2 Hg atoms have moved 1.3 to 1.7 Å off their sites.", "These energies put the crystal 54 meV per atom above its competing phases of other formulas, so it is taken as level with them, which narrows the chemical potentials' range or fixes them.", "With the Fermi level at the valence-band top, the formation energy is 8.82 eV at a charge of −3 and 11.24 eV at −4. By these runs those charges are never stable, and in a larger cell the defect may not keep them.", "With the Fermi level less than 0.35 eV above the valence-band top its energy is below zero, so it would form until it had pushed the Fermi level back. No growth is in equilibrium with so unstable a crystal. Its own atoms' chemical potentials are on average 0.05 eV higher than those that are used, and one element's may be many times that, which would shift the formation energies, but not the levels.", "Another form of this crystal is 1 meV per atom lower, so this one may be unstable to a distortion that this supercell can't hold.", "The remark that a lower form exists rests on a run at a charge of +4, beyond the charges that were calculated here. So a further charge may be stable, but that doesn't show a lower form at any of these."], "on_the_method": {"known_error": "This sort of defect wasn't checked systematically, but donors' levels deeper than 0.1 eV were 0.4 eV from measured ones on average, and anion vacancies' 0.6 eV; formation energies were 0.5 eV off for Schottky and Frenkel pairs, nearly all in halides, and a like calculation of neutral oxygen vacancies was 0.8 eV off."}}, "run_times": {"this_property": ["Our DFT code, r²SCAN single point, 2 runs (6 atoms): 4 s (64 k-points) and 12 s (243 k-points) on 4 vCPUs (Intel Xeon 6975P-C).", "Our DFT code, r²SCAN single point with band energies (6 atoms, 144 k-points, bands at 162 k-points): 7 s on 16 vCPUs (AMD EPYC).", "Our DFT code, r²SCAN single point with band energies (6 atoms, 144 k-points, bands at 4 k-points): 7 s on 4 vCPUs (Intel Xeon Platinum 8488C).", "Our DFT code, HSE06 single point (6 atoms, 135 k-points): 48 s on 16 vCPUs (AMD EPYC).", "Our DFT code, r²SCAN single point with band energies (6 atoms, 135 k-points, bands at 4 k-points): 10 s on 4 vCPUs (AMD EPYC).", "Our DFT code, r²SCAN DFPT Γ-point phonons, permittivity and Born charges with their ground state (6 atoms, 144 k-points, 972-point k-mesh for the density and further k-points of its own for the field's response): 58 s on 16 vCPUs (AMD EPYC).", "pydefect, finite-size charge corrections, 31 runs: 2 to 6 s each on 4 vCPUs (AMD EPYC), summing to 91 s.", "Its runs, timed or not, include those on the perfect crystal, and any on an element, but not those behind its hull of competing phases."]}}